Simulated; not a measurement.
{"formula": "As2Se3", "space_group": "P2_1/c", "property": "point defect", "of": {"defect": "interstitial Co"}, "method": {"name": "DD-RSH-CAM supercell at one k-point, with the atoms relaxed from where r²SCAN+rVV10 left them after a search in PBEsol, and corrected for its size, with r²SCAN+rVV10's changes of energy in a larger supercell of 120 atoms", "program": "VASP 6.6.1, with our DFT code for the band gap and the permittivities, and pydefect 0.10.1 for the correction", "known_error": "Only four levels of V to Ni in semiconductors were checked, which were 0.5 eV from measured ones on average and up to 1.2; those tests had no larger supercell and no relaxation in the hybrid. This method failed a later check on impurities of many sorts, though it would have passed without the cases in Ge. It missed 6 of 24 measured levels, and we allowed at most a fifth. With each missed one put at a band edge, it was off by 19% of the gap on average, and a guess of mid-gap by 28%. That leaves out 82 more, which it hadn't settled or hadn't been run for. Of the 17 in hosts other than Ge it missed 3, and was off by 14%, against that guess's 25%."}, "notes": ["Charges from +3 to −1 were calculated, in a supercell of 60 atoms whose images lie 10.0 Å apart. There, at one mean-value k-point, away from Γ, VASP relaxed 76 defect structures with PBEsol, and then, with r²SCAN+rVV10, the best at each charge that the defect held. A relaxation stops, often at its first step in the second functional, once it is predicted to gain under 4 meV more in the first or 8 meV in the second, and that gain is counted. One that runs out of steps may have up to 50 meV left. The size correction (after Kumagai and Oba) uses a static permittivity of 7.4 to 14.9 by axis.", "Only its likeliest places were calculated, so a lower one may have been missed. Only the nearest neighbours are listed, so longer bonds may be left out.", "The remaining notes are on the crystal's structure and ground state.", "The gap in r²SCAN+rVV10 is typically 20 to 30% too narrow, by our tests."], "caution": "Some of these results are doubtful; see the notes after them.", "structure": {"cell": {"a": 4.327, "b": 10.001, "c": 12.799, "beta": 109.23}, "sites": [["As", "4e", 0.1074, 0.1756, 0.4892], ["As", "4e", 0.374, 0.1972, 0.7646], ["Se", "4e", 0.1291, 0.6195, 0.5972], ["Se", "4e", 0.3164, 0.0914, 0.3468], ["Se", "4e", 0.4409, 0.7022, 0.3782]], "relaxed_in": "r²SCAN+rVV10", "starting_structure": "a measured one from the Crystallography Open Database"}, "values": {"host_band_gap_eV": 2.25, "stable_charges": [2, 1, 0], "transition_levels": [{"charges": "+2/+1", "above_valence_band_eV": 0.34, "below_conduction_band_eV": 1.91}, {"charges": "+1/0", "above_valence_band_eV": 1.88, "below_conduction_band_eV": 0.37}], "capture_of_a_carrier": {"charge_before": 0, "captures": "hole", "zero_phonon_line_eV": 1.88, "relaxation_energy_eV": 1.27, "mean_phonon_energy_meV": null, "huang_rhys_factor": null, "classical_barrier_to_nonradiative_capture_eV": null, "emission_peak_if_radiative_eV": 0.61, "emission_width_at_300_K_eV": 0.61}}, "ground_state": {"method": "r²SCAN+rVV10", "program": "our DFT code", "energy_above_hull_meV_per_atom": 0, "magnetic_order": "none"}, "notes_on_the_results": {"notes": ["VASP then relaxed the perfect cell and five of the defect's structures in DD-RSH-CAM, on the same lattice but without dispersion forces. The perfect cell's atoms moved by up to 0.06 Å, which gained 0.39 eV, and the defect's structures were given the same moves beforehand. The valence-band top is the perfect cell's highest level, moved by r²SCAN's step from its k-point to the true top. The gap of 2.25 eV is DD-RSH-CAM's by our DFT code on r²SCAN's structure, plus the 0.13 eV by which relaxing widened it at the cell's k-point. DD-RSH-CAM's share of exact exchange falls from 100% at short range to 11% at long range, which is the inverse of the crystal's electronic permittivity, and is half way between at 0.4 Å.", "With r²SCAN+rVV10, VASP also relaxed the states that are stable or nearly so in a larger supercell, of 120 atoms whose images lie 15.7 Å apart, and corrected them likewise. That changed their energies by +0.13 eV at +3, +0.02 eV at +2, +0.01 eV at +1, −0.02 eV at 0 and −0.07 eV at −1. DD-RSH-CAM wasn't run in that cell, and its energies at those charges are given the same changes.", "As the Fermi level rises through the gap, the defect's charge goes from +2 to +1, then 0. (+2/+1) lies 0.34 eV above the valence-band top and 1.91 eV below the conduction-band bottom. (+1/0) lies 1.88 eV above the valence-band top and 0.37 eV below the conduction-band bottom. No negative state was found to be stable in the gap.", "Counting from the valence-band top, the study from r²SCAN+rVV10's energies, in HSE06's gap of 2.0 eV, has (+2/+1) at 0.37 eV; (+1/−1) at 1.32 eV. That puts (+2/+1) 1.63 eV and (+1/−1) 0.68 eV below HSE06's conduction-band bottom.", "At a charge of +2, with one unpaired electron and 89% of the atoms' spin on one Co, it has 6 Se at 2.55 to 2.84 Å. At a charge of +1, with two unpaired electrons and 96% of the atoms' spin on one Co, it has 6 Se at 2.56 to 2.85 Å. At a charge of 0, with one unpaired electron and 70% of the atoms' spin on one Co, it has 3 Se at 2.39 to 2.56 Å and 2 As at 2.57 to 2.60 Å, and one Se atom has moved 0.8 Å away from it.", "In DD-RSH-CAM some of the charge is in a band at a charge of +3, so that state is left out.", "The defect's own relaxation in DD-RSH-CAM gained 0.13 eV at +2, 0.05 eV at +1, 1.04 eV at 0 and 0.75 eV at −1.", "At a charge of 0 the defect can capture a hole from the valence-band top, which frees 1.88 eV. The atoms then rearrange, by 24.9 amu^½ Å in mass-weighted distance, and give 1.27 eV to phonons, so the emission peaks at 0.61 eV. Of that relaxation, 0.05 eV is the correction for the cell's size, mostly for the ions' polarisation beyond it. The motion and its forces are only those within the cell. An atom moves by 1.5 Å or more, so that distance is too long if a like site lies nearer. By the forces that set off that motion, the phonons' mean energy is 9 meV, and so the Huang–Rhys factor is 140. That makes the band 0.25 eV wide at half its height in the cold, and 0.61 eV at 300 K. The two states' parabolas cross 0.07 eV up, which is the classical barrier to capture without light. Any error in DD-RSH-CAM's gap passes into these energies. One pair of parabolas doesn't describe so long a move, so the phonons' energy, the Huang–Rhys factor and the barrier can't be trusted. This isn't the light of a transition within Co's own d or f shells, which wasn't calculated. This hybrid's light wasn't checked against measurement.", "At a charge of +3 at least one starting structure didn't settle, or rearranged the whole cell, and is left out. Where Co has a partly filled d or f shell, its levels are less sure, since its starting structures and spins come from semilocal functionals, and a hybrid too can misplace such a shell.", "These further numbers aren't settled. A state at a charge of +3 isn't counted, since some of the charge is in a band. If it is counted, then by DD-RSH-CAM's own states, at +3, +2, +1, 0 and −1, (+3/+1) lies 0.64 eV above the valence-band top. The energy of so spread a hole depends on the cell. At its one k-point, the perfect crystal's highest filled level lies 0.15 eV below the valence-band top, and the hole gains up to 0.18 eV by exchange with itself.", "In r²SCAN another spin lay about as low at a charge of +2. The hybrid may not have been run with that spin, so such a charge may be more stable than it seems here.", "The functionals r²SCAN+rVV10 and DD-RSH-CAM agree that this defect can turn positive (a donor level), but not on whether it can also turn negative (an acceptor level): in r²SCAN+rVV10 it is stable at a charge of +2, +1 and −1; in DD-RSH-CAM at +2, +1 and 0. A level counts here however deep it is, and needn't dope the crystal. The defect has no settled list of charges in HSE06. The one level that can be compared is (+2/+1): r²SCAN+rVV10 and DD-RSH-CAM put it 18% and 15% of the way up their gaps, and differ by 3% of the gap. Levels that aren't settled in HSE06 are left out of this comparison, and the functionals may differ more on those. These results aren't independent: each hybrid starts from r²SCAN+rVV10's structures and spins and tries no other charge, and r²SCAN+rVV10 takes HSE06's band edges."]}, "run_times": {"this_property": ["Our DFT code, r²SCAN DFPT permittivity and Born charges with their ground state (20 atoms, 45 k-points, 140-point k-mesh for the density and further k-points of its own for the field's response): 11 s on one H100 GPU.", "Our DFT code, RPA@r²SCAN dielectric matrix at one q-point with its ground state (20 atoms, 2 k-points, 2,181 empty bands, 100 eV screening cutoff): 1.7 min on 16 vCPUs (AMD EPYC).", "Our DFT code, DD-RSH-CAM single point (20 atoms, 45 k-points): 6.4 min on 32 vCPUs (AMD EPYC).", "Our DFT code, DD-RSH-CAM's screened stand-in single point with band energies (20 atoms, 45 k-points, bands at 9 k-points): 8.1 min on 32 vCPUs (AMD EPYC).", "Our DFT code, r²SCAN single point (20 atoms, 20 k-points): 11 s on 4 vCPUs (AMD EPYC).", "Our DFT code, r²SCAN single point (20 atoms, 84 k-points): 28 s on 16 vCPUs (Intel Xeon).", "Our DFT code, r²SCAN single point with band energies, 4 runs (20 atoms): from 7 s (48 k-points, bands at 4 k-points) to 19 s (20 k-points, bands at 61 k-points) on 16 vCPUs, summing to 57 s.", "Our DFT code, HSE06 single point with band energies (20 atoms, 24 k-points, bands at 6 k-points): 3.5 min on 32 vCPUs (AMD EPYC).", "Our DFT code, r²SCAN DFPT Γ-point phonons, permittivity and Born charges with their ground state (20 atoms, 45 k-points, 140-point k-mesh for the density and further k-points of its own for the field's response): 4.2 min on 16 vCPUs (AMD EPYC).", "pydefect, finite-size charge corrections, 88 runs: 2 to 3 s each on 4 vCPUs, summing to 3.1 min.", "Its runs, timed or not, include those on the perfect crystal, and the semilocal search for the defect's structures."]}}